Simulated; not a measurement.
{"formula": "HgMn4Cl8", "space_group": "C2/m", "property": "magnetic ground state among collinear orders", "method": {"name": "r²SCAN+U (U = 1.7 eV on Mn)", "program": "dft", "known_error": "On oxides and halides with a U in our tests, it told rightly whether a magnet has a net moment or is an antiferromagnet in 158 of 184, missed measured ordered moments by 0.3 μB on average, and gave an order to 10 of 11 that really have none. Its competing phases and elements may have used any of our builds. Put on one zero, their energies agreed within 0.13 meV per atom in nine of ten, but about one magnetic run in fifty ended in another state."}, "notes": ["The moments are spins alone, and a site's is that within a sphere whose radius is about 0.4 of its atom's shortest bond.", "A label such as Mn1 counts that element's sites, in the structure's order.", "The values with spin–orbit coupling rest on a further run, with no atom moved and the spins started along c. All the others leave it out.", "In our tests on five chlorides and bromides, the gap in r²SCAN with a U was up to 1.5 eV too narrow."], "caution": "Some of these results are doubtful; see the notes after them.", "structure": {"cell": {"a": 18.101, "b": 3.729, "c": 12.492, "beta": 131.19}, "sites": [["Hg", "2a", 0, 0, 0], ["Mn", "4i", 0.1473, 0, 0.4702], ["Mn", "4i", 0.3364, 0, 0.1744], ["Cl", "4i", 0.0398, 0, 0.7338], ["Cl", "4i", 0.2896, 0, 0.929], ["Cl", "4i", 0.3363, 0, 0.6518], ["Cl", "4i", 0.3631, 0, 0.4029]], "relaxed_in": "r²SCAN+U (U = 1.7 eV on Mn)", "starting_structure": "a calculated one from the Alexandria database"}, "values": {"magnetic_order": "ferrimagnetic", "kind_of_order_is_decided_in_this_method": true, "net_moment_μB_per_formula_unit": 0.0, "site_moments_μB": {"Mn1": 4.49, "Mn2": -4.5, "Cl2": -0.07, "Cl3": 0.07}, "with_spin_orbit": {"sizes_of_spin_moments_μB": {"Mn": 4.5}}, "without_it_on_the_same_k_points": {"sizes_of_spin_moments_μB": {"Mn": 4.5}}, "list_of_orders": [{"order": "the ground state's order (spins opposed in none of the Mn1–Mn1 pairs at 3.73 Å, none at 3.77 Å, none of the Mn2–Mn2 pairs at 3.78 Å and all of the Mn1–Mn2 pairs at 4.65 Å)", "energy_meV_per_magnetic_atom": -15.4}, {"order": "spins opposed in none of the Mn1–Mn1 pairs at 3.73 Å, none at 3.77 Å, all of the Mn2–Mn2 pairs at 3.78 Å and all of the Mn1–Mn2 pairs at 4.65 Å", "energy_meV_per_magnetic_atom": -14.1}, {"order": "spins opposed in none of the Mn1–Mn1 pairs at 3.73 Å, all at 3.77 Å, none of the Mn2–Mn2 pairs at 3.78 Å and all of the Mn1–Mn2 pairs at 4.65 Å", "energy_meV_per_magnetic_atom": -14.0}, {"order": "spins opposed in all of the Mn1–Mn1 pairs at 3.73 Å, half at 3.77 Å, half of the Mn2–Mn2 pairs at 3.78 Å and half of the Mn1–Mn2 pairs at 4.65 Å", "energy_meV_per_magnetic_atom": -4.2}, {"order": "parallel spins", "energy_meV_per_magnetic_atom": 0}]}, "ground_state": {"method": "r²SCAN+U", "program": "dft", "energy_above_hull_meV_per_atom": 27}, "notes_on_the_results": {"notes": ["By their coarse meshes of k-points, the list's energies can be several meV off.", "Its opposed Mn moments are equal, as in an antiferromagnet, and it counts as ferrimagnetic only because no symmetry relates their sites. Spins are parallel out to 3.78 Å, and opposed in all of the Mn1–Mn2 pairs at 4.63 Å and in all at 4.64 Å.", "This is the lowest state found from 26 collinear starts. The list's distances and energies, per Mn, are from rougher runs with fewer k-points, on the structure relaxed from parallel spins. With the two compared states relaxed and with the full k-points, this state lies 15.8 meV per Mn below parallel spins. The list leaves out further states, from −12.7 up."]}}